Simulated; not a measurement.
{"formula": "GdTa7O19", "space_group": "P-6c2", "property": "a calculation that gave no result", "of": {"calculation": "a slab", "settings": {"faces": 3, "most_electrons": 3000, "hybrid_electrons": 1650, "states": true, "thickness": 12, "hybrid": true}, "face": "(1 0 -1 3)", "cut": "1 of 2"}, "method": {"name": "a slab, for the crystal as relaxed in r²SCAN", "program": "dft"}, "notes": ["The remaining notes are on the crystal's structure and ground state.", "In a wide-gap oxide of Ti, V, Nb, Ta, Mo or W, the gap in r²SCAN is typically 0 to 15% below the measured edge of absorption, by our tests.", "With spin–orbit coupling a gap in r²SCAN is usually too narrow, so it needn't be nearer the real one than the gap without.", "r²SCAN can choose the wrong magnetic order, or give one to a crystal that really has none."], "caution": "The crystal's structure or ground state is in some doubt; see the notes after the results.", "structure": {"cell": {"a": 6.219, "c": 19.933}, "sites": [["Gd", "2a", 0, 0, 0], ["Ta", "2c", "1/3", "2/3", 0], ["Ta", "12l", 0.0268, 0.3338, 0.1559], ["O", "4g", 0, 0, 0.1315], ["O", "4h", "1/3", "2/3", 0.1669], ["O", "6k", 0.044, 0.2899, 0.25], ["O", "12l", 0.0969, 0.3809, 0.0563], ["O", "12l", 0.4205, 0.0871, 0.6534]], "relaxed_in": "r²SCAN", "starting_structure": "a calculated one from the Materials Project"}, "ground_state": {"method": "r²SCAN", "program": "dft", "energy_above_hull_meV_per_atom": 0, "magnetic_order": "ferromagnetic", "kind_of_order_is_decided_in_this_method": false}, "notes_on_the_results": {"notes": ["The slab of (1 0 -1 3) gave no values. A run needed more time or memory than it was given.", "The remaining notes are on the crystal's structure and ground state.", "The magnetic order is undecided, since the lowest states are too close to rank with confidence.", "The ground state's band edges weren't searched for again with spin–orbit coupling, so its gap with that may be too wide."]}, "run_times": {"this_calculation": ["The learned potential PET-OMat, first guess at the structure, which DFT may not use (54 atoms): 9 s on 4 vCPUs (Intel Xeon).", "The learned potential PET-OMat, screening and relaxations of candidate slabs, 10 runs: from 11 s (at most 96 atoms) to 12 min (at most 200 atoms, 5 faces) on 16 vCPUs, summing to 39 min.", "r²SCAN single point, 14 runs (spin-polarised): from 48 s (54 atoms, 24 k-points) to 25 min (270 atoms, 4 k-points, cell with vacuum) on 16 vCPUs (AMD EPYC), summing to 2.4 h.", "r²SCAN single point, 6 runs (spin-polarised): from 5.3 min (54 atoms, 351 k-points) to 75 min (270 atoms, 27 k-points, cell with vacuum) on 32 vCPUs, summing to 3.0 h.", "r²SCAN single point, 4 runs (54 atoms, spin-polarised): from 1.7 min (20 k-points) to 10 min (40 k-points) on 4 vCPUs, summing to 18 min.", "r²SCAN relaxation in a fixed cell, 2 runs (3 k-points, spin-polarised, cell with vacuum, 8 steps): 3.0 min (108 atoms) and 6.3 min (162 atoms) on 16 vCPUs.", "r²SCAN single point with band energies, 2 runs (spin-polarised): 33 s (54 atoms, 32 k-points, bands at 1 k-point) and 7.8 min (162 atoms, 4 k-points, bands at 11 k-points, cell with vacuum) on 16 vCPUs (AMD EPYC).", "r²SCAN single point with band energies (54 atoms, 9 k-points, bands at 1 k-point, spin-polarised): 54 s on 4 vCPUs (AMD EPYC).", "HSE06 single point with band energies (54 atoms, 9 k-points, bands at 1 k-point, spin-polarised): 48 s on 32 vCPUs (AMD EPYC).", "HSE06 single point (108 atoms, 2 k-points, spin-polarised, cell with vacuum): 5.3 min on 16 vCPUs (AMD EPYC).", "r²SCAN single point, out of memory, 2 runs (270 atoms, 27 k-points, spin-polarised, cell with vacuum): 14 to 16 s each on 16 vCPUs.", "Together these used 153 vCPU-hours."]}}